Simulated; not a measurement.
{"formula": "InRuO4", "space_group": "P2_1/c", "property": "altermagnetism and spin splitting", "method": {"name": "r²SCAN", "program": "dft", "known_error": "Its classing of a given order agreed with a second analysis for all 137 antiferromagnets in our tests, so it is as sure as the calculated order and structure."}, "notes": ["In the calculated order, spins are opposed in all of the Ru–Ru pairs at 3.66 Å and in none at 4.74 Å. The real crystal's pattern can be another.", "The remaining notes are on the crystal's structure and ground state.", "r²SCAN can choose the wrong magnetic order, or give one to a crystal that really has none."], "caution": "Some of these results are doubtful; see the notes after them.", "values": {"is_altermagnet": false, "largest_spin_moment_within_a_sphere_μB": 1.43, "best_other_order_less_best_altermagnet_meV_per_magnetic_atom": -0.9}, "structure": {"cell": {"a": 5.678, "b": 4.74, "c": 5.579, "beta": 110.56}, "sites": [["In", "2a", 0, 0, 0], ["Ru", "2d", 0.5, 0, 0.5], ["O", "4e", 0.1721, 0.1656, 0.377], ["O", "4e", 0.3704, 0.7123, 0.679]], "relaxed_in": "r²SCAN", "starting_structure": "a calculated one from the Alexandria database"}, "ground_state": {"method": "r²SCAN", "program": "dft", "energy_above_hull_meV_per_atom": 5, "magnetic_order": "antiferromagnetic"}, "notes_on_the_results": {"notes": ["It isn't an altermagnet, since a translation takes one spin's atoms to the other's, which makes the two spins' bands the same at every k-point. Of the orders that were searched, the best altermagnet lies within 1 meV per Ru of it, which is too close to rank. That compares the best order of each sort on the structure and k-points of the search's rougher runs, and so leaves out what each gains by relaxing.", "The remaining notes are on the crystal's structure and ground state.", "Without a U, the gap in r²SCAN of a compound with moments on an open d shell can be several times too narrow.", "The ground state leaves out spin–orbit coupling, which is strong on Ru, and can change or remove the moments, and with them the order and any gap."]}}